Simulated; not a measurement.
{"formula": "BaPd(SeO3)2", "space_group": "C2/c", "property": "refractive index and optical absorption", "method": {"name": "r²SCAN by independent particles, moved to HSE06's gap, without excitons, local fields, phonons or spin–orbit coupling", "program": "dft", "known_error": "In our tests on 54 crystals with direct gaps over 1.2 eV, it missed the refractive index measured below the gap by 3% on average, while Abbe numbers were about a quarter too high, and absorption near the edge was often only half the measured."}, "notes": ["If this gap lies between the filled and the empty d levels of Pd, excitations within that shell can absorb light far below it.", "The onsets share the error of HSE06's gap. We have no test on such crystals, and in our tests on nine compounds of Pd, Pt or Ir without moments, none an oxide, fluoride or chloride, HSE06 missed the measured gap by 0.3 eV on average, either way.", "Coordinates of k are in the reciprocal axes of the conventional cell.", "The remaining notes are on the crystal's structure and ground state.", "In our tests on compounds of Rh, Ir, Pd, Pt or Au with oxygen or a halogen, the gap in r²SCAN was typically 30 to 50% narrower than HSE06's, which may itself be too wide."], "structure": {"cell": {"a": 8.336, "b": 5.212, "c": 15.931, "beta": 91.34}, "sites": [["Ba", "4e", 0, 0.0342, 0.25], ["Pd", "4a", 0, 0, 0], ["Se", "8f", 0.1372, 0.4904, 0.0913], ["O", "8f", 0.0426, 0.2169, 0.6023], ["O", "8f", 0.0319, 0.2949, 0.4191], ["O", "8f", 0.1876, 0.441, 0.1924]], "relaxed_in": "r²SCAN", "starting_structure": "a calculated one from the Materials Project"}, "values": {"refractive_index_at_long_wavelengths": 1.88, "electronic_permittivity": 3.53, "refractive_index_at_589_nm": 1.92, "refractive_index_at_589_nm_by_polarisation": {"at 28° from a": 1.77, "at 29° from c": 1.98, "along b": 2.01}, "birefringence_at_long_wavelengths": 0.21, "birefringence_at_589_nm": 0.236, "abbe_number": 29, "onset_of_direct_absorption_at_1_per_μm_eV": 3.86, "onset_above_band_gap_eV": 0.45, "onset_of_direct_absorption_at_10_per_μm_eV": 5.48, "direct_absorption_at_589_nm_per_μm": 0, "efficiency_of_an_ideal_solar_cell_0.5_μm_thick_by_direct_absorption_percent": 0.2}, "ground_state": {"method": "r²SCAN", "program": "dft", "energy_above_hull_meV_per_atom": 0, "magnetic_order": "none"}, "notes_on_the_results": {"notes": ["Every transition is moved up by 1.48 eV, which makes the least direct gap 3.72 eV, as in HSE06. The band gap in HSE06 is 3.41 eV, and without phonons nothing is absorbed between the two.", "The transition across r²SCAN's least direct gap, at the zone-boundary point k = (0.5, 0.5, 0), is forbidden or nearly so: its Kane energy 2|p|²/m is under 0.01 eV. The first transition at that point whose mean Kane energy is 1 eV or more lies 2.13 eV higher.", "Some polarisation reaches 1 per μm at 3.78 eV, and each has done so by 4.99 eV. But they don't all reach it at once until 5.38 eV.", "Up to 11 eV, the mean ε₂, smoothed, has peaks of 0.36 at 4.2 eV, 5.6 at 6.3 eV, 3.7 at 7.8 eV and 2.8 at 9.9 eV."]}, "run_times": {"this_property": ["HSE06 single point with band energies (20 atoms, 30 k-points, bands at 2 k-points): 1.7 min on 16 vCPUs (AMD EPYC).", "r²SCAN single point with independent-particle optics, 2 runs (20 atoms, 48 k-points): 25 s (1 k-point for the optics, 51 empty bands) and 13 min (90 empty bands) on 4 vCPUs (AMD EPYC).", "Together these used 82 vCPU-minutes."]}}